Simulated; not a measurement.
{"formula": "Y5Ge3", "space_group": "P6_3/mcm", "property": "surface energy and work function", "of": {"face": "(1 0 -1 1)", "terminations": ["2 Y, with Ge at 0.69 Å beneath it as cut", "Ge, with Y at 0.11 Å beneath it as cut"]}, "method": {"name": "r²SCAN on a slab", "program": "dft", "known_error": "In our r²SCAN tests, work functions were 0.2 eV too low on average and up to 0.7 (37 faces of 16 crystals), and five elements' mean surface energies within 21% of measurement; compounds' are untested."}, "notes": ["The surface stress is rough: in our test on one face of a metal, it went from 0.8 to 1.9 N/m with the mesh and the thickness.", "The cut breaks 20.5 Y–Ge (2.92 to 3.46 Å) and 14.4 Y–Y (3.22 to 3.66 Å) bonds per nm², for the two new faces together.", "The slab's two sides differ, so its energy and stress are their means, and any pair of numbers is in the order of the terminations.", "The slab is bare and stoichiometric. A learned potential (PET-OMat) chose its cut and starting positions, from which r²SCAN relaxed it, with its middle held. A reconstruction may have been missed, and no other thickness was tried."], "values": {"mean_surface_energy_J_per_m2": 1.36, "work_function_eV": [2.9, 3.16], "mean_tensile_surface_stress_averaged_over_directions_N_per_m": 0.9, "outer_atoms_move_out_from_slab_middle_A": [{"Y": -0.27}, {"Ge": -0.52}]}, "structure": {"cell": {"a": 8.496, "c": 6.442}, "sites": [["Y", "4d", "1/3", "2/3", 0], ["Y", "6g", 0.2429, 0, 0.25], ["Ge", "6g", 0.6069, 0, 0.25]], "relaxed_in": "r²SCAN", "starting_structure": "a calculated one from the Materials Project", "slab": {"atoms": 48, "thickness_A": 14.5, "surface_cell": {"a": 8.5, "b": 10.66, "gamma": 66.5}}}, "ground_state": {"method": "r²SCAN", "program": "dft", "energy_above_hull_meV_per_atom": 0, "magnetic_order": "none"}, "notes_on_the_results": {"notes": ["Another cut of this face gives 1.35 J/m²."]}, "run_times": {"this_property": ["The learned potential PET-OMat, first guess at the structure, which DFT may not use (16 atoms): 11 s on 4 vCPUs (Intel Xeon).", "The learned potential PET-OMat, screening and relaxations of candidate slabs, 3 runs (at most 112 atoms): from 49 s (1 face) to 4.1 min (12 faces) on 16 vCPUs, summing to 5.8 min.", "r²SCAN relaxation in a fixed cell, 6 runs (cell with vacuum): from 54 s (32 atoms, 25 k-points, 5 steps) to 85 min (96 atoms, 12 k-points, 7 steps) on 16 vCPUs (AMD EPYC), summing to 1.8 h.", "r²SCAN single point, 9 runs: from 18 s (16 atoms, 539 k-points) to 4.9 min (48 atoms, 42 k-points, cell with vacuum) on 16 vCPUs (AMD EPYC), summing to 15 min.", "r²SCAN single point (96 atoms, 24 k-points, cell with vacuum): 6.9 min on 32 vCPUs (AMD EPYC).", "Together these used 38 vCPU-hours.", "These runs were for 6 cuts of its faces together."]}}